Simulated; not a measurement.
{"material": "amorphous ZrO₂ on GaSb", "family": "amorphous insulators on silicon, germanium and other cubic channels", "design": {"channel": "GaSb", "host": "Zr", "guest": null, "share": 0.3, "nitrogen": 0}, "what": "one periodic stack of amorphous ZrO₂ and GaSb(001), with two interfaces", "formula": "Ga48Zr50O112Sb40", "method": "A stack is periodic, with two abrupt interfaces on GaSb(001), and has no native oxide, interlayer, hydrogen or fixed charge. Both of the channel's faces end in Ga. The insulator has just enough extra anions to take the electrons of the faces' cut bonds. The insulator was melted and quenched between the faces by the learned potential PET-MAD, with every mass set to 25 u, under restraints that keep the channel whole, its back bonds free of anions, the anions apart and the film unpolarised. Then r²SCAN relaxed it for up to about eight steps at one k-point, with the channel's inner planes held, and lined up the two sides by the potentials at their atoms. The insulator's edges are medians over 6 cells of the glass alone, which PET-MAD quenched and r²SCAN relaxed. They are from PBE0 with 1/ε∞ of exact exchange, in one snapshot of PET-MAD's zero-point and 300 K vibrations. The channel's edges are HSE06's at r²SCAN's lattice, with the valence edge raised as spin–orbit coupling raises r²SCAN's. The code is our DFT code, but for the channel's lattice and spin–orbit shift and the glass's ε∞, which are VASP's.", "check_against_measurements": {"summary": "This method failed its check, against internal photoemission from one group on 12 channels and photoemission from seven groups on silicon. Between channels, a change in the insulator's conduction edge over the channel's valence edge was 0.68 eV off (root mean square), where 0.5 was allowed and predicting no change gives 0.70. A change of insulator was 0.69 eV off for electrons, against 0.64, and 0.87 for holes, against 0.92. Without silica, both were about twice as far off as predicting no change. Against internal photoemission, the conduction edges of insulators other than silica lay 0.5 eV too low on silicon, on average, and 0.5 eV too high on germanium. Barriers for holes were 0.7 eV too high on average, and Al₂O₃'s and HfO₂'s on silicon 0.9 to 2.3 eV too high. Nine of the alloy channels weren't compared, SiGe among them. The channel's gap, which the barrier for electrons subtracts, is unchecked, as are the density, the permittivity and the bonds.", "properties": {}}, "caveats": ["The potential feels no long-range field, and it sets where the ions near the interface end up, and so the interface's dipole. Melting eight pairs again in r²SCAN moved their mean barriers by up to 0.7 eV, and the standard errors leave that out.", "A stack has a gap if r²SCAN gives it over 0.3 eV at its one k-point. The others are averaged in, and the mean is unsound if they are the majority.", "By our own rule, a cell is partly crystallised if its cations' strongest Bragg peak is over half a perfect crystal's. Glassy ones have 0.15 to 0.4 of it, and some lie between.", "The hybrid's gaps of these glasses can miss those of real films by about 2 eV either way. Silica's is 9.9 eV against a measured 8.9 (Afanas'ev and Stesmans, 2000)."], "this_stack": {"electron_barrier_ev": 1.645, "hole_barrier_ev": 3.286, "r2scan_gap_at_one_k_point_ev": 1.139}, "mean_of_all_stacks": {"electron_barrier_ev": 1.634, "hole_barrier_ev": 3.298, "percent_with_a_gap": 100.0}, "partly_crystallised": false, "strongest_bragg_peak_of_the_cations": 0.29, "mean_atom_of_the_channel_faces": {"bonds_to_insulator_anions": 1.938, "bonds_to_insulator_cations": 0.0, "bonds_along_the_face": 0.0, "share_with_under_four_bonds": 0.062}, "largest_force_left_ev_angstrom": 0.339, "quench_ps": 13.8, "structure_from_learned_potential": {"lattice_angstrom": [[12.272, 0.0, 0.0], [0.0, 12.272, 0.0], [0.0, 0.0, 32.9]], "sites_fractional": [["Ga", 0.018, 0.0397, 0.4686], ["Ga", 0.2135, 0.2324, 0.472], ["Ga", 0.0016, 0.5275, 0.4541], ["Ga", 0.2089, 0.715, 0.4493], ["Ga", 0.5354, 0.0521, 0.4815], ["Ga", 0.7548, 0.2292, 0.4722], ["Ga", 0.5502, 0.5199, 0.465], ["Ga", 0.7058, 0.7438, 0.4608], ["Sb", 0.1216, 0.3752, 0.419], ["Sb", 0.3772, 0.1336, 0.4292], ["Sb", 0.1213, 0.8898, 0.42], ["Sb", 0.384, 0.6192, 0.4197], ["Sb", 0.6422, 0.3699, 0.4212], ["Sb", 0.8767, 0.1265, 0.4181], ["Sb", 0.6031, 0.8939, 0.4219], ["Sb", 0.861, 0.6438, 0.4148], ["Ga", 0.9991, 0.2516, 0.3722], ["Ga", 0.2605, 0.0066, 0.376], ["Ga", 0.003, 0.7579, 0.3722], ["Ga", 0.2506, 0.4976, 0.373], ["Ga", 0.4998, 0.2518, 0.3767], ["Ga", 0.7483, 0.9972, 0.3743], ["Ga", 0.4987, 0.755, 0.373], ["Ga", 0.7508, 0.4999, 0.3721], ["Sb", 0.125, 0.125, 0.3264], ["Sb", 0.375, 0.375, 0.3264], ["Sb", 0.125, 0.625, 0.3264], ["Sb", 0.375, 0.875, 0.3264], ["Sb", 0.625, 0.125, 0.3264], ["Sb", 0.875, 0.375, 0.3264], ["Sb", 0.625, 0.625, 0.3264], ["Sb", 0.875, 0.875, 0.3264], ["Ga", 0.0, 0.0, 0.2798], ["Ga", 0.25, 0.25, 0.2798], ["Ga", 0.0, 0.5, 0.2798], ["Ga", 0.25, 0.75, 0.2798], ["Ga", 0.5, 0.0, 0.2798], ["Ga", 0.75, 0.25, 0.2798], ["Ga", 0.5, 0.5, 0.2798], ["Ga", 0.75, 0.75, 0.2798], ["Sb", 0.125, 0.375, 0.2331], ["Sb", 0.375, 0.125, 0.2331], ["Sb", 0.125, 0.875, 0.2331], ["Sb", 0.375, 0.625, 0.2331], ["Sb", 0.625, 0.375, 0.2331], ["Sb", 0.875, 0.125, 0.2331], ["Sb", 0.625, 0.875, 0.2331], ["Sb", 0.875, 0.625, 0.2331], ["Ga", 0.0, 0.25, 0.1865], ["Ga", 0.25, 0.0, 0.1865], ["Ga", 0.0, 0.75, 0.1865], ["Ga", 0.25, 0.5, 0.1865], ["Ga", 0.5, 0.25, 0.1865], ["Ga", 0.75, 0.0, 0.1865], ["Ga", 0.5, 0.75, 0.1865], ["Ga", 0.75, 0.5, 0.1865], ["Sb", 0.125, 0.125, 0.1399], ["Sb", 0.375, 0.375, 0.1399], ["Sb", 0.125, 0.625, 0.1399], ["Sb", 0.375, 0.875, 0.1399], ["Sb", 0.625, 0.125, 0.1399], ["Sb", 0.875, 0.375, 0.1399], ["Sb", 0.625, 0.625, 0.1399], ["Sb", 0.875, 0.875, 0.1399], ["Ga", 0.001, 0.0036, 0.0899], ["Ga", 0.2503, 0.2511, 0.09], ["Ga", 0.9996, 0.5005, 0.0935], ["Ga", 0.25, 0.7518, 0.093], ["Ga", 0.4965, 0.0048, 0.0928], ["Ga", 0.7513, 0.2544, 0.0923], ["Ga", 0.4965, 0.5025, 0.094], ["Ga", 0.7533, 0.7539, 0.0936], ["Sb", 0.1324, 0.391, 0.0451], ["Sb", 0.3751, 0.1212, 0.0409], ["Sb", 0.1356, 0.8753, 0.0421], ["Sb", 0.3849, 0.6375, 0.0467], ["Sb", 0.6311, 0.3947, 0.0475], ["Sb", 0.8817, 0.1417, 0.0435], ["Sb", 0.6424, 0.8982, 0.0499], ["Sb", 0.877, 0.6289, 0.0476], ["Ga", 0.9821, 0.2958, 0.9993], ["Ga", 0.2948, 0.9503, 0.9913], ["Ga", 0.0278, 0.7227, 0.0012], ["Ga", 0.2447, 0.5375, 0.9985], ["Ga", 0.5325, 0.241, 0.0066], ["Ga", 0.7361, 0.0441, 0.9972], ["Ga", 0.5203, 0.7718, 0.0071], ["Ga", 0.7086, 0.5649, 0.0017], ["Zr", 0.7628, 0.5347, 0.6321], ["O", 0.423, 0.8871, 0.7682], ["O", 0.5135, 0.2738, 0.8801], ["O", 0.7106, 0.6012, 0.6817], ["O", 0.1131, 0.7603, 0.8997], ["O", 0.0135, 0.09, 0.8031], ["Zr", 0.0608, 0.4254, 0.633], ["O", 0.9555, 0.9797, 0.8831], ["Zr", 0.9083, 0.3859, 0.5503], ["O", 0.3981, 0.7591, 0.5921], ["O", 0.1147, 0.1341, 0.4891], ["Zr", 0.6787, 0.6852, 0.9164], ["Zr", 0.7982, 0.3693, 0.7808], ["O", 0.7405, 0.9151, 0.6734], ["O", 0.7791, 0.8133, 0.893], ["O", 0.3658, 0.4924, 0.5883], ["O", 0.556, 0.5846, 0.7415], ["Zr", 0.5943, 0.9203, 0.6957], ["O", 0.151, 0.9734, 0.842], ["Zr", 0.2487, 0.9228, 0.7487], ["Zr", 0.289, 0.4205, 0.8236], ["Zr", 0.7656, 0.632, 0.5392], ["Zr", 0.3977, 0.3786, 0.9179], ["Zr", 0.1884, 0.1553, 0.8193], ["Zr", 0.4424, 0.7199, 0.7444], ["Zr", 0.8439, 0.9761, 0.6349], ["O", 0.151, 0.2667, 0.7761], ["Zr", 0.8707, 0.1052, 0.7695], ["O", 0.4162, 0.4597, 0.8623], ["O", 0.0985, 0.6394, 0.4756], ["O", 0.2566, 0.7778, 0.8294], ["O", 0.5918, 0.1742, 0.6058], ["Zr", 0.507, 0.3024, 0.8201], ["O", 0.6474, 0.369, 0.8034], ["O", 0.2712, 0.2954, 0.9145], ["Zr", 0.038, 0.4379, 0.8125], ["O", 0.2978, 0.3889, 0.7031], ["O", 0.6523, 0.1375, 0.4903], ["O", 0.817, 0.0057, 0.8246], ["O", 0.9324, 0.1452, 0.7174], ["O", 0.0473, 0.4828, 0.911], ["O", 0.0649, 0.7403, 0.6751], ["O", 0.6545, 0.6142, 0.4882], ["Zr", 0.9394, 0.5384, 0.7168], ["O", 0.8399, 0.2863, 0.5128], ["Zr", 0.332, 0.4013, 0.6401], ["O", 0.6016, 0.9349, 0.8298], ["Zr", 0.3899, 0.8638, 0.6392], ["O", 0.9169, 0.531, 0.6538], ["Zr", 0.3492, 0.1076, 0.6688], ["O", 0.0273, 0.2959, 0.6771], ["O", 0.7511, 0.5536, 0.9491], ["O", 0.7491, 0.975, 0.5797], ["O", 0.3146, 0.9562, 0.6947], ["O", 0.4175, 0.4027, 0.7813], ["O", 0.4716, 0.8023, 0.6886], ["O", 0.813, 0.544, 0.7675], ["O", 0.8813, 0.4529, 0.8306], ["O", 0.2451, 0.5784, 0.8603], ["O", 0.9159, 0.7098, 0.5427], ["O", 0.1966, 0.5066, 0.784], ["O", 0.2932, 0.5114, 0.943], ["Zr", 0.7086, 0.656, 0.7387], ["Zr", 0.7043, 0.9685, 0.8961], ["Zr", 0.2324, 0.8729, 0.8788], ["O", 0.8714, 0.704, 0.722], ["O", 0.9463, 0.7706, 0.9593], ["O", 0.2794, 0.9545, 0.9349], ["Zr", 0.9914, 0.8175, 0.7258], ["O", 0.2622, 0.7505, 0.7426], ["Zr", 0.7212, 0.8951, 0.791], ["O", 0.7532, 0.7326, 0.7987], ["O", 0.1391, 0.9965, 0.6351], ["O", 0.4322, 0.8767, 0.9805], ["Zr", 0.1461, 0.3303, 0.7201], ["O", 0.463, 0.4738, 0.5051], ["O", 0.5613, 0.0499, 0.9107], ["O", 0.0893, 0.8293, 0.7795], ["O", 0.6149, 0.6792, 0.9789], ["O", 0.3255, 0.2533, 0.8292], ["Zr", 0.3259, 0.4565, 0.5313], ["O", 0.2531, 0.3255, 0.5128], ["O", 0.2233, 0.5526, 0.6404], ["Zr", 0.5807, 0.2864, 0.6515], ["O", 0.9429, 0.9609, 0.5068], ["Zr", 0.0852, 0.8464, 0.6292], ["O", 0.1061, 0.9749, 0.7247], ["O", 0.5057, 0.0732, 0.697], ["O", 0.8135, 0.6029, 0.8826], ["O", 0.1915, 0.3386, 0.6211], ["O", 0.9663, 0.9214, 0.6733], ["O", 0.5914, 0.839, 0.9169], ["O", 0.0974, 0.4891, 0.693], ["Zr", 0.582, 0.0258, 0.5855], ["O", 0.0003, 0.4125, 0.7553], ["O", 0.7486, 0.215, 0.7602], ["O", 0.5391, 0.3036, 0.7166], ["O", 0.9119, 0.1205, 0.6414], ["O", 0.8931, 0.921, 0.7628], ["O", 0.7193, 0.3518, 0.9122], ["O", 0.5593, 0.6297, 0.8839], ["O", 0.933, 0.2953, 0.8944], ["Zr", 0.4536, 0.9209, 0.9192], ["Zr", 0.4528, 0.9994, 0.8102], ["Zr", 0.2787, 0.6556, 0.595], ["O", 0.2913, 0.0508, 0.7862], ["O", 0.3801, 0.97, 0.8625], ["Zr", 0.8629, 0.6317, 0.8274], ["O", 0.8321, 0.3858, 0.7147], ["O", 0.0455, 0.4922, 0.5749], ["O", 0.6458, 0.162, 0.9801], ["Zr", 0.9982, 0.9283, 0.8195], ["O", 0.3739, 0.0221, 0.6199], ["O", 0.249, 0.7655, 0.6473], ["Zr", 0.1019, 0.3028, 0.9096], ["O", 0.2347, 0.5946, 0.5365], ["O", 0.4261, 0.6626, 0.8021], ["Zr", 0.6327, 0.2206, 0.9189], ["O", 0.7417, 0.7937, 0.513], ["O", 0.0914, 0.172, 0.8712], ["O", 0.4078, 0.2504, 0.6434], ["O", 0.0742, 0.2376, 0.9618], ["O", 0.9412, 0.8794, 0.5971], ["Zr", 0.8526, 0.2729, 0.6687], ["O", 0.9429, 0.7818, 0.843], ["O", 0.1464, 0.3701, 0.8491], ["O", 0.7712, 0.9776, 0.9498], ["O", 0.6234, 0.801, 0.7427], ["O", 0.7571, 0.135, 0.8891], ["O", 0.4924, 0.4397, 0.661], ["O", 0.3722, 0.7749, 0.898], ["O", 0.9259, 0.3364, 0.61], ["O", 0.7178, 0.3762, 0.6392], ["Zr", 0.0601, 0.0834, 0.6795], ["O", 0.521, 0.1521, 0.7922], ["Zr", 0.1566, 0.5978, 0.9139], ["O", 0.9497, 0.5069, 0.5069], ["Zr", 0.8563, 0.8803, 0.5435], ["Zr", 0.0609, 0.6235, 0.5387], ["O", 0.5005, 0.3097, 0.9574], ["O", 0.3599, 0.5967, 0.7113], ["O", 0.8871, 0.2443, 0.812], ["Zr", 0.4082, 0.648, 0.8603], ["O", 0.1387, 0.635, 0.9765], ["O", 0.1257, 0.7325, 0.5812], ["Zr", 0.9409, 0.8271, 0.9045], ["Zr", 0.9166, 0.1548, 0.8639], ["Zr", 0.6093, 0.1649, 0.7355], ["O", 0.717, 0.6612, 0.5929], ["O", 0.8965, 0.3951, 0.9728], ["O", 0.7878, 0.4816, 0.5655], ["Zr", 0.4554, 0.4568, 0.7225], ["O", 0.5541, 0.9219, 0.6322], ["O", 0.2019, 0.1736, 0.6933], ["O", 0.6766, 0.008, 0.7471], ["O", 0.5132, 0.0009, 0.5328], ["O", 0.7028, 0.1937, 0.6806], ["Zr", 0.8517, 0.4408, 0.9184], ["Zr", 0.1694, 0.6757, 0.796], ["O", 0.0701, 0.6483, 0.7408], ["O", 0.0306, 0.6023, 0.821], ["Zr", 0.1963, 0.6397, 0.6942]]}, "structure_after_r2scan": {"lattice_angstrom": [[12.272, 0.0, 0.0], [0.0, 12.272, 0.0], [0.0, 0.0, 32.9]], "sites_fractional": [["Ga", 0.0102, 0.0265, 0.4682], ["Ga", 0.2063, 0.218, 0.471], ["Ga", 0.9838, 0.519, 0.4526], ["Ga", 0.2033, 0.7017, 0.4506], ["Ga", 0.5281, 0.042, 0.4788], ["Ga", 0.7454, 0.2168, 0.4672], ["Ga", 0.5439, 0.5084, 0.4635], ["Ga", 0.6988, 0.7328, 0.4586], ["Sb", 0.113, 0.3687, 0.4207], ["Sb", 0.3723, 0.1288, 0.4281], ["Sb", 0.1212, 0.8805, 0.4213], ["Sb", 0.3802, 0.6129, 0.42], ["Sb", 0.6386, 0.3638, 0.4191], ["Sb", 0.8746, 0.1165, 0.4165], ["Sb", 0.5996, 0.8875, 0.4213], ["Sb", 0.8559, 0.6425, 0.4123], ["Ga", 0.9947, 0.2469, 0.3717], ["Ga", 0.2574, 0.002, 0.3758], ["Ga", 0.0025, 0.7563, 0.3717], ["Ga", 0.2446, 0.4918, 0.3736], ["Ga", 0.4954, 0.2478, 0.3757], ["Ga", 0.7441, 0.9915, 0.3734], ["Ga", 0.4936, 0.7505, 0.3727], ["Ga", 0.7467, 0.4956, 0.3708], ["Sb", 0.125, 0.125, 0.3264], ["Sb", 0.375, 0.375, 0.3264], ["Sb", 0.125, 0.625, 0.3264], ["Sb", 0.375, 0.875, 0.3264], ["Sb", 0.625, 0.125, 0.3264], ["Sb", 0.875, 0.375, 0.3264], ["Sb", 0.625, 0.625, 0.3264], ["Sb", 0.875, 0.875, 0.3264], ["Ga", 0.0, 0.0, 0.2798], ["Ga", 0.25, 0.25, 0.2798], ["Ga", 0.0, 0.5, 0.2798], ["Ga", 0.25, 0.75, 0.2798], ["Ga", 0.5, 0.0, 0.2798], ["Ga", 0.75, 0.25, 0.2798], ["Ga", 0.5, 0.5, 0.2798], ["Ga", 0.75, 0.75, 0.2798], ["Sb", 0.125, 0.375, 0.2331], ["Sb", 0.375, 0.125, 0.2331], ["Sb", 0.125, 0.875, 0.2331], ["Sb", 0.375, 0.625, 0.2331], ["Sb", 0.625, 0.375, 0.2331], ["Sb", 0.875, 0.125, 0.2331], ["Sb", 0.625, 0.875, 0.2331], ["Sb", 0.875, 0.625, 0.2331], ["Ga", 0.0, 0.25, 0.1865], ["Ga", 0.25, 0.0, 0.1865], ["Ga", 0.0, 0.75, 0.1865], ["Ga", 0.25, 0.5, 0.1865], ["Ga", 0.5, 0.25, 0.1865], ["Ga", 0.75, 0.0, 0.1865], ["Ga", 0.5, 0.75, 0.1865], ["Ga", 0.75, 0.5, 0.1865], ["Sb", 0.125, 0.125, 0.1399], ["Sb", 0.375, 0.375, 0.1399], ["Sb", 0.125, 0.625, 0.1399], ["Sb", 0.375, 0.875, 0.1399], ["Sb", 0.625, 0.125, 0.1399], ["Sb", 0.875, 0.375, 0.1399], ["Sb", 0.625, 0.625, 0.1399], ["Sb", 0.875, 0.875, 0.1399], ["Ga", 0.0025, 0.0008, 0.0901], ["Ga", 0.2535, 0.244, 0.0907], ["Ga", 0.0005, 0.4976, 0.0947], ["Ga", 0.2536, 0.7495, 0.0946], ["Ga", 0.4948, 0.0042, 0.0928], ["Ga", 0.7535, 0.2514, 0.0921], ["Ga", 0.5016, 0.4968, 0.0943], ["Ga", 0.7549, 0.7519, 0.0944], ["Sb", 0.1284, 0.379, 0.0478], ["Sb", 0.3709, 0.1123, 0.0385], ["Sb", 0.1417, 0.8694, 0.0432], ["Sb", 0.3855, 0.6314, 0.0491], ["Sb", 0.6282, 0.3838, 0.0456], ["Sb", 0.8799, 0.1331, 0.0429], ["Sb", 0.6358, 0.8887, 0.0511], ["Sb", 0.8776, 0.6244, 0.0488], ["Ga", 0.9894, 0.28, 0.999], ["Ga", 0.2982, 0.9303, 0.9891], ["Ga", 0.0354, 0.7134, 0.0056], ["Ga", 0.243, 0.5235, 0.0064], ["Ga", 0.5212, 0.2363, 0.0031], ["Ga", 0.7228, 0.0362, 0.0012], ["Ga", 0.5217, 0.7567, 0.0072], ["Ga", 0.7163, 0.5495, 0.0034], ["Zr", 0.7485, 0.5184, 0.6277], ["O", 0.4114, 0.869, 0.7621], ["O", 0.5227, 0.2249, 0.8732], ["O", 0.6947, 0.5781, 0.6783], ["O", 0.1118, 0.7203, 0.9034], ["O", 0.9975, 0.0543, 0.8079], ["Zr", 0.0455, 0.3978, 0.6289], ["O", 0.9187, 0.9517, 0.8861], ["Zr", 0.8902, 0.369, 0.5468], ["O", 0.3848, 0.7332, 0.5891], ["O", 0.1084, 0.12, 0.4884], ["Zr", 0.6674, 0.6497, 0.9177], ["Zr", 0.7915, 0.3365, 0.7779], ["O", 0.7237, 0.8864, 0.6736], ["O", 0.7857, 0.774, 0.9088], ["O", 0.3544, 0.4688, 0.5862], ["O", 0.5395, 0.5526, 0.7387], ["Zr", 0.5745, 0.8912, 0.6937], ["O", 0.1154, 0.912, 0.8487], ["Zr", 0.242, 0.8978, 0.7429], ["Zr", 0.2809, 0.3797, 0.8308], ["Zr", 0.7729, 0.6119, 0.5329], ["Zr", 0.3973, 0.3945, 0.9175], ["Zr", 0.1708, 0.1336, 0.8169], ["Zr", 0.4307, 0.6925, 0.7435], ["Zr", 0.8226, 0.9495, 0.6344], ["O", 0.1421, 0.2251, 0.7686], ["Zr", 0.8609, 0.0735, 0.7696], ["O", 0.4328, 0.4116, 0.856], ["O", 0.0892, 0.6242, 0.4744], ["O", 0.2475, 0.7232, 0.8327], ["O", 0.5759, 0.1507, 0.6042], ["Zr", 0.5006, 0.2771, 0.8177], ["O", 0.6394, 0.3396, 0.7971], ["O", 0.2677, 0.3171, 0.9003], ["Zr", 0.0305, 0.4169, 0.8103], ["O", 0.2801, 0.3584, 0.7003], ["O", 0.6415, 0.1308, 0.4877], ["O", 0.798, 0.9653, 0.8223], ["O", 0.9505, 0.111, 0.7239], ["O", 0.052, 0.4535, 0.9089], ["O", 0.0503, 0.7117, 0.673], ["O", 0.6535, 0.5992, 0.4847], ["Zr", 0.9261, 0.508, 0.714], ["O", 0.8353, 0.2704, 0.507], ["Zr", 0.3172, 0.3764, 0.6374], ["O", 0.5768, 0.9036, 0.8239], ["Zr", 0.3769, 0.8359, 0.6364], ["O", 0.8998, 0.501, 0.651], ["Zr", 0.3373, 0.0831, 0.6622], ["O", 0.0061, 0.2695, 0.6727], ["O", 0.7602, 0.5349, 0.9508], ["O", 0.7306, 0.9536, 0.5802], ["O", 0.307, 0.9335, 0.689], ["O", 0.3944, 0.3728, 0.7808], ["O", 0.4538, 0.7704, 0.6862], ["O", 0.7995, 0.5124, 0.7652], ["O", 0.8726, 0.4225, 0.8284], ["O", 0.2697, 0.5291, 0.8738], ["O", 0.9155, 0.7031, 0.5381], ["O", 0.1896, 0.485, 0.7948], ["O", 0.2973, 0.493, 0.9536], ["Zr", 0.6921, 0.6223, 0.7364], ["Zr", 0.7164, 0.9347, 0.9014], ["Zr", 0.2269, 0.8365, 0.8796], ["O", 0.8598, 0.6702, 0.7201], ["O", 0.9671, 0.7839, 0.9651], ["O", 0.2757, 0.9234, 0.9333], ["Zr", 0.9748, 0.7887, 0.7234], ["O", 0.2481, 0.7283, 0.743], ["Zr", 0.6976, 0.8644, 0.7878], ["O", 0.7368, 0.7021, 0.7964], ["O", 0.1289, 0.9631, 0.6329], ["O", 0.4365, 0.8593, 0.9778], ["Zr", 0.1292, 0.2936, 0.7148], ["O", 0.4632, 0.4565, 0.5046], ["O", 0.5652, 0.0165, 0.9106], ["O", 0.0611, 0.7947, 0.7795], ["O", 0.6175, 0.6598, 0.9806], ["O", 0.3134, 0.2138, 0.8273], ["Zr", 0.3227, 0.4386, 0.528], ["O", 0.252, 0.3057, 0.5125], ["O", 0.2115, 0.5245, 0.6383], ["Zr", 0.5651, 0.2651, 0.6494], ["O", 0.9286, 0.953, 0.5061], ["Zr", 0.0675, 0.8185, 0.6269], ["O", 0.0963, 0.9329, 0.72], ["O", 0.4927, 0.052, 0.692], ["O", 0.7763, 0.565, 0.8775], ["O", 0.1756, 0.3114, 0.6194], ["O", 0.9493, 0.8931, 0.6713], ["O", 0.5892, 0.8051, 0.909], ["O", 0.0816, 0.4592, 0.6889], ["Zr", 0.5587, 0.0032, 0.5846], ["O", 0.9923, 0.3838, 0.754], ["O", 0.7427, 0.1824, 0.7547], ["O", 0.5226, 0.2767, 0.7144], ["O", 0.8914, 0.0941, 0.6449], ["O", 0.8766, 0.8929, 0.7595], ["O", 0.7129, 0.3228, 0.9143], ["O", 0.5282, 0.5805, 0.8961], ["O", 0.9313, 0.267, 0.8947], ["Zr", 0.454, 0.8937, 0.9152], ["Zr", 0.4358, 0.9768, 0.8072], ["Zr", 0.2671, 0.629, 0.5932], ["O", 0.2631, 0.0125, 0.7876], ["O", 0.3679, 0.938, 0.8605], ["Zr", 0.8438, 0.6001, 0.8257], ["O", 0.822, 0.3579, 0.7119], ["O", 0.0308, 0.469, 0.5707], ["O", 0.6308, 0.1465, 0.9802], ["Zr", 0.97, 0.8886, 0.8194], ["O", 0.3716, 0.9961, 0.6138], ["O", 0.2385, 0.7345, 0.6464], ["Zr", 0.0997, 0.2747, 0.907], ["O", 0.2252, 0.5734, 0.5342], ["O", 0.4446, 0.6576, 0.8028], ["Zr", 0.6253, 0.1867, 0.9165], ["O", 0.7343, 0.7761, 0.5112], ["O", 0.0871, 0.1336, 0.8739], ["O", 0.3933, 0.2268, 0.639], ["O", 0.0879, 0.2262, 0.9623], ["O", 0.9259, 0.8615, 0.5956], ["Zr", 0.8331, 0.2556, 0.6625], ["O", 0.9195, 0.7484, 0.8468], ["O", 0.125, 0.3166, 0.8414], ["O", 0.7577, 0.9597, 0.9559], ["O", 0.6072, 0.7679, 0.7395], ["O", 0.7557, 0.1054, 0.89], ["O", 0.4725, 0.4154, 0.66], ["O", 0.3709, 0.7463, 0.8978], ["O", 0.9088, 0.3117, 0.6051], ["O", 0.7016, 0.356, 0.6358], ["Zr", 0.0437, 0.0501, 0.6777], ["O", 0.5051, 0.1252, 0.7872], ["Zr", 0.16, 0.5662, 0.9197], ["O", 0.9183, 0.5066, 0.5058], ["Zr", 0.8433, 0.8672, 0.5417], ["Zr", 0.0514, 0.6058, 0.5362], ["O", 0.4858, 0.2948, 0.9517], ["O", 0.3385, 0.5666, 0.7144], ["O", 0.8682, 0.2091, 0.8122], ["Zr", 0.4041, 0.6262, 0.8592], ["O", 0.133, 0.6107, 0.9812], ["O", 0.1149, 0.707, 0.5802], ["Zr", 0.9464, 0.8008, 0.9081], ["Zr", 0.9099, 0.125, 0.8646], ["Zr", 0.5971, 0.1376, 0.7325], ["O", 0.7357, 0.6476, 0.589], ["O", 0.8963, 0.3695, 0.9716], ["O", 0.7658, 0.4591, 0.5617], ["Zr", 0.4344, 0.4246, 0.7229], ["O", 0.5401, 0.8899, 0.631], ["O", 0.1869, 0.1417, 0.6872], ["O", 0.653, 0.9786, 0.7442], ["O", 0.5052, 0.9855, 0.5295], ["O", 0.6883, 0.1739, 0.6771], ["Zr", 0.843, 0.4093, 0.918], ["Zr", 0.1492, 0.6519, 0.7927], ["O", 0.0619, 0.6127, 0.7378], ["O", 0.013, 0.5805, 0.8193], ["Zr", 0.1832, 0.6113, 0.6915]]}, "definitions": "The barrier for holes is the channel's valence edge less the insulator's, and that for electrons is the insulator's conduction edge less the channel's. By our own rule, the glass's valence edge passes over one filled level for every 20 anions, which in oxides usually puts it 0.2 to 0.7 eV under the highest, and with nitrogen can put it further. Its conduction edge passes over up to as many empty levels that are spread over fewer than ten atoms.", "run_times": ["r²SCAN and HSE06 on the channel's crystal in our DFT code (8 atoms): 64 s on 16 vCPUs (AMD EPYC).", "melt, quench and vibrations of the glass with PET-MAD, 6 runs (99 atoms): 888 to 1,535 s each on 4 vCPUs (AMD EPYC, Intel Xeon).", "r²SCAN relaxation of the glass in our DFT code, 6 runs (99 atoms): 70 to 394 s each on 16 vCPUs (AMD EPYC, Intel Xeon).", "levels of the glass in our DFT code, once with HSE06 and twice with dielectric-dependent PBE0, 6 runs (99 atoms): 195 to 486 s each on 16 vCPUs (AMD EPYC, Intel Xeon).", "melt and quench of the insulator on the channel with PET-MAD, 10 runs (250 atoms): 532 to 1,293 s each on 16 vCPUs (AMD EPYC, Intel Xeon).", "r²SCAN relaxation of the stack in our DFT code, 10 runs (250 atoms): 265 to 673 s each on 16 vCPUs (AMD EPYC, Intel Xeon)."]}